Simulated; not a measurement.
{"formula": "Li2TlInS4", "space_group": "I-4", "property": "refractive index and optical absorption", "method": {"name": "r²SCAN by independent particles, moved to HSE06's gap, without excitons, local fields, phonons or spin–orbit coupling", "program": "dft", "known_error": "In our tests on 54 crystals with direct gaps over 1.2 eV, it missed the refractive index measured below the gap by 3% on average, while Abbe numbers were about a quarter too high, and absorption near the edge was often only half the measured."}, "notes": ["The onsets share the error of HSE06's gap. In our tests on 150 semiconductors to which it gave 1 to 4 eV, HSE06 missed the measured gap by 0.3 eV on average, and was up to about 1 eV too narrow in ionic ones.", "The remaining notes are on the crystal's structure and ground state.", "The gap in r²SCAN is typically 20 to 30% too narrow, by our tests."], "caution": "Some of these results are doubtful; see the notes after them.", "structure": {"cell": {"a": 5.722, "c": 11.377}, "sites": [["Li", "2a", 0, 0, 0], ["Li", "2c", 0, 0.5, 0.25], ["Tl", "2b", 0, 0, 0.5], ["In", "2d", 0, 0.5, 0.75], ["S", "8g", 0.2388, 0.244, 0.1276]], "relaxed_in": "r²SCAN", "starting_structure": "a calculated one from the Open Quantum Materials Database"}, "values": {"refractive_index_at_long_wavelengths": 2.3, "electronic_permittivity": 5.28, "refractive_index_at_589_nm": 2.49, "birefringence_at_long_wavelengths": 0.0, "birefringence_at_589_nm": 0.0, "abbe_number": null, "onset_of_direct_absorption_at_1_per_μm_eV": 2.6, "onset_above_band_gap_eV": 0.03, "onset_of_direct_absorption_at_10_per_μm_eV": 3.15, "direct_absorption_at_589_nm_per_μm": 0, "efficiency_of_an_ideal_solar_cell_0.5_μm_thick_by_direct_absorption_percent": 10.5}, "ground_state": {"method": "r²SCAN", "program": "dft", "energy_above_hull_meV_per_atom": 1, "magnetic_order": "none"}, "notes_on_the_results": {"notes": ["Every transition is moved up by 0.60 eV, which makes the least direct gap 2.58 eV, as in HSE06. That is also its band gap.", "The transition across r²SCAN's least direct gap, at Γ, is allowed: its Kane energy 2|p|²/m is 5.59 eV, as a mean over polarisations (5.7 across c and 5.3 along c). That is summed over the 3 transitions within about 0.03 eV of the lowest.", "The polarisations' onsets lie close together: their spread, from where one reaches 1 per μm to where all do, is 0.02 eV.", "Up to 10 eV, the mean ε₂, smoothed by 0.1 eV, has peaks of 5.8 at 3.7 eV, 4.6 at 4.9 eV, 6.6 at 7.7 eV and 6.8 at 8.5 eV.", "The index rises by 0.2470 from 656 to 486 nm, for an Abbe number of 6.0, which doesn't count, since the crystal absorbs at or near those wavelengths.", "Sunlight (AM1.5G) offers 5.3 mA/cm² above the band gap of 2.58 eV, of which a film 500 nm thick on a mirror, with no reflection at its front, absorbs 5.0. With only the radiative loss of a perfect absorber with that gap, a film's efficiency would be 10.5%."]}, "run_times": {"this_property": ["HSE06 single point with band energies (8 atoms, 4×4×4 k-mesh, bands at 1 k-point): 12 s on 16 vCPUs (Intel Xeon).", "r²SCAN single point with independent-particle optics (8 atoms, 5×5×5 k-mesh, 64 bands, k·p interpolation between the k-points): 29 s on 4 vCPUs (Intel Xeon).", "r²SCAN single point with independent-particle optics (8 atoms, 5×5×5 k-mesh, 1 k-point for the optics, 15 empty bands): 20 s on 4 vCPUs (Intel Xeon).", "Together these used 6.5 vCPU-minutes."]}}